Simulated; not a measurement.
{"formula": "CaGe2O5", "space_group": "C2/c", "property": "a calculation that gave no result", "of": {"calculation": "a search for hops corrected by DFT", "settings": {"ion": "Ca", "by": "interstitial", "directions": 1}}, "method": {"name": "a search for hops corrected by DFT, for the crystal as relaxed in r²SCAN", "program": "UPET 0.3.1, and the DFT code"}, "notes": ["The remaining notes are on the crystal's structure and ground state.", "A measured crystal that otherwise matches it is reported with a distortion to a lower symmetry, which the calculated one lacks.", "The gap in r²SCAN is typically 20 to 30% too narrow, by our tests."], "structure": {"cell": {"a": 6.558, "b": 8.786, "c": 6.887, "beta": 113.21}, "sites": [["Ca", "4e", 0, 0.3291, 0.25], ["Ge", "4a", 0, 0, 0], ["Ge", "4e", 0, 0.685, 0.25], ["O", "4e", 0, 0.0689, 0.25], ["O", "8f", 0.1055, 0.202, 0.6017], ["O", "8f", 0.1934, 0.44, 0.9267]], "relaxed_in": "r²SCAN", "starting_structure": "a calculated one from the Materials Project"}, "ground_state": {"method": "r²SCAN", "program": "dft", "energy_above_hull_meV_per_atom": 0, "magnetic_order": "none"}, "notes_on_the_results": {"notes": ["No barrier is given for interstitial Ca, since one candidate hop's saddle wasn't reached or wasn't sought, and the learned potential's rough energy halfway along it, 0.06 eV in this supercell, leaves open that this hop gives a lower path, once 0.16 eV is allowed for that energy's error. The search ran in the learned potential PET-OMat, in a supercell of 80 atoms that repeats every 8.8 Å, with the crystal's lattice held. The interstitial is made by adding Ca²⁺, against a uniform background charge. As the potential relaxes it in this supercell, without DFT, the interstitial can rest in several forms. Form A is at (0.14, 0.43, 0.12), with 5 O at 2.07 to 2.35 Å, 1 more O at 2.46 Å, 5 Ge at 2.82 to 3.12 Å and 1 Ca at 2.58 Å. Form B, which is 0.04 eV higher, is a pair of Ca atoms 2.57 Å apart that share one Ca site. In r²SCAN, form A is the lowest, and form B is 0.01 eV higher. Energies are counted from the interstitial's lowest form, and the potential's values, in the same supercell, are in brackets. Those values, all of the potential's other figures below and the lengths of the hops come from structures that the potential relaxed and DFT didn't. The interstitial's hops calculated in r²SCAN are one from form A to form A, in which 2 atoms move together, by 3.14 and 1.77 Å, with its saddle at 0.97 eV (0.76); one from form B to form B, in which 3 atoms move, but not in step, by 2.86, 1.20 and 1.20 Å, at 0.98 eV (0.76). The potential's own energies, on structures that it relaxed and DFT didn't, give 0.76 eV in this supercell. Taken as they stand, DFT's give a path along c at 0.97 eV. That figure is at best an upper limit, and doesn't count as a value. Within one search, any second potential only recalculates the energies, with no atom moved, and its figures aren't given here."]}, "run_times": {"this_calculation": ["The learned potential PET-MAD, relaxations and nudged elastic bands for an interstitial's hops, then single points of the smaller cell in PET-OMat (81 atoms, at least 27 paths, minima and saddles relaxed again with 321 atoms): 5.0 h on 16 vCPUs (AMD EPYC).", "The learned potential PET-OMat, relaxations and nudged elastic bands for an interstitial's hops, then single points of the smaller cell in PET-MAD (81 atoms, at least 32 paths, minima and saddles relaxed again with 321 atoms): 4.5 h on 16 vCPUs (AMD EPYC).", "The learned potential PET-OMat, finite-difference Hessian to precondition DFT's steps, 4 runs (81 atoms): 74 to 81 s each on 4 vCPUs (AMD EPYC), summing to 5.2 min.", "r²SCAN single point, 8 runs (81 atoms, 1 k-point, charged cell): 41 to 46 s each on 4 vCPUs (Intel Xeon), summing to 5.8 min.", "Together these used 153 vCPU-hours."]}}